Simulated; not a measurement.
{"formula": "Y4Ag2AuAl", "space_group": "R-3m", "property": "Mössbauer parameters", "of": {"nucleus": "197Au"}, "method": {"name": "r²SCAN", "program": "dft", "known_error": "Those of linear gold(I) were 11 to 38% too small, and those of square-planar gold(III) up to 1.9 mm/s off, most of all where the measured one is near zero."}, "notes": ["Spin–orbit coupling is left out, which can move the gradients at and beside Au. In our tests it moved some heavy elements' by next to nothing, and Bi's in Bi₂Se₃ by over half.", "The line was fitted to shifts from −1.47 to +2.45 mm/s, so one outside that range may be further off."], "structure": {"cell": {"a": 5.109, "c": 25.091}, "sites": [["Y", "6c", 0, 0, 0.1218], ["Y", "6c", 0, 0, 0.3726], ["Ag", "6c", 0, 0, 0.2429], ["Au", "3a", 0, 0, 0], ["Al", "3b", 0, 0, 0.5]], "relaxed_in": "r²SCAN", "starting_structure": "a calculated one from the Alexandria database"}, "values": {"sites": {"Au": {"isomer_shift_mm_per_s": null, "quadrupole_splitting_mm_per_s": 0.5, "Vzz_1e21_V_per_m2": 4.73, "asymmetry": 0, "Vzz_axis": "along c (towards a neighbouring Y)"}}}, "ground_state": {"method": "r²SCAN", "program": "dft", "energy_above_hull_meV_per_atom": 9, "magnetic_order": "none"}, "notes_on_the_results": {"notes": ["The parameters are for atoms at rest. Velocities are for the γ ray of 77.3 keV. The splitting has the sign of eQVzz, for the ground level's tabulated quadrupole moment Q of +547 mb (Stone, IAEA, INDC(NDS)-0833, 2021).", "At Au the isomer shift comes out as +6.14 mm/s.", "By Löwdin's projections in the DFT code, Au's d orbitals hold 9.57 electrons, and dxy + dx²−y² − (dxz + dyz)/2 − dz² is 0.00, with z along the axis of Vzz. These counts move charge from anions to cations, so they compare only between sites with like neighbours, and to about 0.03 electron. A positive imbalance makes Vzz more positive, but uneven p orbitals, which aren't counted, often outweigh it.", "The isomer shift is against a source in Pt, from the density at the nucleus by a straight line that is fitted to the measured shifts of 12 sites. It misses those by nearly a fifth of their range, so the shift isn't given as a value."]}, "run_times": {"this_property": ["r²SCAN single point with electric field gradients (8 atoms, 2,048 k-points): 40 s on 4 vCPUs (Intel Xeon).", "r²SCAN single point with electric field gradients on a coarser k-mesh as a check (8 atoms, 1,323 k-points): 57 s on 4 vCPUs (Intel Xeon).", "r²SCAN single point (8 atoms, 500 k-points): 16 s on 4 vCPUs (AMD EPYC).", "Together these used 7.5 vCPU-minutes."]}}